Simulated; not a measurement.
{"formula": "Ba4Ta2O9", "space_group": "P6_3/m", "property": "point defect", "of": {"defect": "O vacancy", "site_is_one_of": [["O", "6h", 0.4738, 0.046, 0.25], ["O", "12i", 0.1089, 0.3562, 0.6084]]}, "method": {"name": "HSE06 supercell at one k-point, with the atoms held where r²SCAN left them after a search in PBEsol, and corrected for its size", "program": "VASP 6.6.1, with our DFT code for the band gap and the permittivities, and pydefect 0.10.1 for the correction", "known_error": "Seven anion vacancies' levels were 0.5 eV from measured ones on average."}, "notes": ["Charges from +2 to −2 were calculated, in a supercell of 90 atoms whose images lie 10.6 Å apart. There, at one mean-value k-point, away from Γ, VASP relaxed twelve defect structures with PBEsol, and then, with r²SCAN, the best at each charge that the defect held. A relaxation stops, often at its first step in the second functional, once it is predicted to gain under 4 meV more in the first or 8 meV in the second, and that gain is counted. One that runs out of steps may have up to 50 meV left. The size correction (after Kumagai and Oba) uses a static permittivity of 13.6 to 18.7 by axis.", "The remaining notes are on the crystal's structure and ground state.", "In a wide-gap oxide of Ti, V, Nb, Ta, Mo or W, the gap in r²SCAN is typically 0 to 15% below the measured edge of absorption, by our tests."], "caution": "Some of these results are doubtful; see the notes after them.", "values": {"host_band_gap_eV": 5.59, "stable_charges": [2, 1, 0, -1], "further_charges_may_be_stable": true, "transition_levels": [{"charges": "+2/+1", "above_valence_band_eV": 3.22, "below_conduction_band_eV": 2.37}, {"charges": "+1/0", "above_valence_band_eV": 3.77, "below_conduction_band_eV": 1.82}, {"charges": "0/-1", "above_valence_band_eV": 5.33, "below_conduction_band_eV": 0.26}]}, "structure": {"cell": {"a": 6.095, "c": 16.528}, "sites": [["Ba", "2a", 0, 0, 0.25], ["Ba", "2b", 0, 0, 0], ["Ba", "4f", "1/3", "2/3", 0.1336], ["Ta", "4f", "1/3", "2/3", 0.6596], ["O", "6h", 0.4738, 0.046, 0.25], ["O", "12i", 0.1089, 0.3562, 0.6084]], "relaxed_in": "r²SCAN", "starting_structure": "a calculated one from the Materials Project"}, "ground_state": {"method": "r²SCAN", "program": "our DFT code", "energy_above_hull_meV_per_atom": 0, "magnetic_order": "none"}, "notes_on_the_results": {"notes": ["From another starting structure this defect rearranged the whole cell, so a lower form exists, its energies are upper limits, and its levels may be wrong.", "VASP then ran HSE06 on five of the defect's structures and on the perfect cell, with the atoms held. Those are the states that were stable in r²SCAN or might become so, and the hybrid hasn't tested any other charge. The valence-band top is the perfect cell's highest level, moved by r²SCAN's step from its k-point to the true top, and the gap of 5.6 eV is HSE06's by our DFT code. These values leave out spin–orbit coupling, which hardly changes the ground state's gap.", "A carrier is widely spread in the hybrid. In so small a cell its exchange with itself and the size correction then make its level too deep, so that isn't settled.", "A charge of −2 isn't counted, since its last carriers are probably the band's own, which only so small a cell holds near the defect.", "As the Fermi level rises through the gap, the defect's charge seems to go from +2 to +1, then 0, then −1, then −2. (+2/+1) lies 3.22 eV above the valence-band top and 2.37 eV below the conduction-band bottom. (+1/0) lies 3.77 eV above the valence-band top and 1.82 eV below the conduction-band bottom. (0/−1) lies 5.33 eV above the valence-band top and 0.26 eV below the conduction-band bottom. (−1/−2) isn't settled, and came out 5.48 eV above the valence-band top and 0.11 eV below the conduction-band bottom.", "Counting from the valence-band top, the study from r²SCAN's energies, in the same gap, has (+2/+1) at 3.18 eV; (+1/0) at 3.78 eV; (0/−1) at 5.18 eV.", "At a charge of +2, its 2 nearest Ta (at first 2.15 Å away) move about 0.1 Å outwards. At a charge of +1, with one unpaired electron and 46% of the atoms' spin on two Ta, its 2 nearest Ta (at first 2.15 Å away) move by under 0.05 Å on average. At a charge of 0, its 2 nearest Ta (at first 2.15 Å away) move about 0.05 Å inwards. At a charge of −1, with one unpaired electron and 71% of the atoms' spin on two Ta and two Ba, its 2 nearest Ta (at first 2.15 Å away) move about 0.05 Å inwards. At a charge of −2, its 2 nearest Ta (at first 2.15 Å away) move about 0.05 Å inwards.", "At a charge of −2 a carrier has a wide orbital, which in so small a cell gains up to 0.08 eV too much by exchange with itself, so it may be bound that much less.", "It didn't settle on every site, so a lower one may have been missed. That near the conduction-band bottom, and at so high a charge, (−1/−2) may not lie in the gap at all, given the error of the correction for the cell's size.", "In the study in r²SCAN, the last electron at a charge of −1 is bound hardly more deeply, if at all, than one that traps itself in the perfect crystal, which gains 0.61 eV with its self-interaction avoided. So it may belong or pass to the host, and that charge may not be stable. In such a compound of Ta, HSE06's gap may be too wide as well as too narrow, and the levels' depths err with it.", "The remaining notes are on the crystal's structure and ground state.", "The crystal's relaxation began in space group P2_1/c with 60 atoms in the primitive cell, and ended within 0.03 Å of the higher symmetry of space group P6_3/m."]}, "run_times": {"this_property": ["Our DFT code, HSE06 single point with band energies (30 atoms, 18 k-points, bands at 1 k-point): 2.2 min on 16 vCPUs (AMD EPYC).", "Our DFT code, r²SCAN single point with band energies (30 atoms, 50 k-points, bands at 4 k-points): 20 s on 4 vCPUs (AMD EPYC).", "Our DFT code, r²SCAN DFPT Γ-point phonons, permittivity and Born charges with their ground state (30 atoms, 32 k-points, further k-points of its own for the field's response): 2.1 min on 16 vCPUs (AMD EPYC).", "pydefect, finite-size charge corrections, 18 runs: 2 to 3 s each on 4 vCPUs, summing to 45 s.", "Its runs, timed or not, include those on the perfect crystal, and the semilocal search for the defect's structures."]}}